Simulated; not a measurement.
{"formula": "LaY3Pd12", "space_group": "P4/mmm", "property": "Bader charges", "method": {"name": "r²SCAN, with Bader's analysis of the density", "program": "our DFT code", "known_error": "In our tests on over 100 crystals, our DFT code's and VASP's mean charges of an element differed by 0.01 e in the median, and by about 0.3 e at most, in perchlorates, where our DFT code's match a calculation with all the electrons."}, "notes": ["Sites are numbered by element in the order of the structure's list, and are given only where an element's atoms differ by 0.05 e or more.", "A Bader charge is not an oxidation state: in a salt it's usually smaller, and in an alloy it also counts how the atoms share the space.", "Our own script averages the atoms' charges, and gives any maximum of the density on a bond between two like atoms of a non-metal or metalloid to those atoms.", "Electrons between the atoms, as in an electride, count as an atom's unless the density has a maximum there."], "structure": {"cell": {"a": 4.121, "c": 16.49}, "sites": [["La", "1a", 0, 0, 0], ["Y", "1b", 0, 0, 0.5], ["Y", "2g", 0, 0, 0.2538], ["Pd", "1c", 0.5, 0.5, 0], ["Pd", "1d", 0.5, 0.5, 0.5], ["Pd", "2h", 0.5, 0.5, 0.2526], ["Pd", "4i", 0, 0.5, 0.1299], ["Pd", "4i", 0, 0.5, 0.3765]], "relaxed_in": "r²SCAN", "starting_structure": "a calculated one from the Alexandria database"}, "values": {"mean_charges_e": {"La": 1.46, "Y": 1.74, "Pd": -0.56}, "charges_of_unlike_sites_e": {"Pd1": -0.5, "Pd2": -0.58, "Pd3": -0.57, "Pd4": -0.53, "Pd5": -0.59}, "mean_basin_volumes_Å3": {"La": 17.9, "Y": 13.3, "Pd": 18.5}}, "ground_state": {"method": "r²SCAN", "program": "our DFT code", "energy_above_hull_meV_per_atom": 1, "magnetic_order": "none"}, "run_times": {"this_property": ["Our DFT code, r²SCAN single point with Bader charges (16 atoms, 768 k-points): 41 s on 16 vCPUs (Intel Xeon)."]}}